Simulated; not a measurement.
{"formula": "CaB2N2H10", "space_group": "C2", "property": "band gap", "method": {"name": "HSE06, without phonons or spin–orbit coupling, but for the values that name the coupling", "program": "dft"}, "notes": ["Coordinates of k are in the reciprocal axes of the conventional cell."], "values": {"band_gap_eV": 5.18, "gap_type": "indirect", "valence_top_at": "zone-boundary point k = (1, 0, 0)", "conduction_bottom_at": "Γ", "least_direct_gap_eV": 5.81, "least_direct_gap_at": "zone-boundary point k = (1, 0, 0)", "band_gap_with_spin_orbit_eV": 5.18}, "structure": {"cell": {"a": 9.037, "b": 4.201, "c": 6.316, "beta": 93.45}, "sites": [["Ca", "2a", 0, 0, 0], ["B", "4c", 0.1713, 0.5087, 0.2168], ["N", "4c", 0.1679, 0.098, 0.7147], ["H", "4c", 0.0746, 0.6628, 0.3026], ["H", "4c", 0.1356, -0.0133, 0.5767], ["H", "4c", 0.1515, 0.2281, 0.2593], ["H", "4c", 0.1474, 0.5388, 0.0211], ["H", "4c", 0.1569, 0.3338, 0.6812]], "relaxed_in": "r²SCAN+rVV10", "starting_structure": "a calculated one from the Materials Project"}, "ground_state": {"method": "r²SCAN+rVV10", "program": "dft", "energy_above_hull_meV_per_atom": 37, "band_gap_eV": 4.16, "magnetic_order": "none"}, "notes_on_the_results": {"notes": ["Spin–orbit coupling doesn't change the gap in r²SCAN on this structure, and so is taken not to change HSE06's."], "on_the_method": {"known_error": "In our tests on crystals other than halides to which it gave 4 to 6 eV, HSE06 missed 14 measured band gaps by 0.4 eV on average, nearly always too narrow, and 28 edges of absorption by as much, either way."}}, "run_times": {"this_property": ["HSE06 single point with band energies (15 atoms, 50 k-points, bands at 5 k-points): 18 s on 16 vCPUs (AMD EPYC).", "r²SCAN single point, 2 runs (15 atoms): 7 s (72 k-points) and 16 s (320 k-points) on 4 vCPUs (AMD EPYC).", "r²SCAN single point with band energies (15 atoms, 72 k-points, bands at 154 k-points): 8 s on 16 vCPUs (AMD EPYC).", "r²SCAN single point with band energies (15 atoms, 72 k-points, bands at 10 k-points): 8 s on 4 vCPUs (AMD EPYC).", "r²SCAN+SOC single point with band energies (15 atoms, 72 k-points, with a search for the band edges over many further k-points): 15 s on 16 vCPUs (AMD EPYC).", "Together these used 13 vCPU-minutes.", "Of these, the runs added for a study of the band edges with spin–orbit coupling (methods run: r²SCAN, r²SCAN+SOC) used 8.2 vCPU-minutes.", "A calculation may also rest on runs that weren't added for it."]}}